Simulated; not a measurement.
{"formula": "Ga3AlN4", "space_group": "Cm", "property": "surface energy and band edges", "of": {"face": "(0 0 1)", "terminations": ["Ga, with N at 0.54 Å beneath it as cut", "Ga, with N at 1.12 Å, N at 1.51 Å and Al at 2.01 Å beneath it as cut"]}, "method": {"name": "r²SCAN on a slab, with HSE06 for the band edges that are marked so", "program": "dft", "known_error": "We haven't tested such a face's values against measurement."}, "notes": ["The surface stress is rough: in our test on one face of a metal, it went from 0.8 to 1.9 N/m with the mesh and the thickness.", "The cut breaks 16.3 Ga–N (1.93 to 1.96 Å) bonds per nm², for the two new faces together.", "The slab's two sides differ, so its energy and stress are their means, and any pair of numbers is in the order of the terminations.", "The slab is bare and stoichiometric. A learned potential (PET-OMat) chose its cut and starting positions, from which r²SCAN relaxed it, with its middle held. A reconstruction may have been missed.", "The remaining notes are on the crystal's structure and ground state.", "The gap in r²SCAN is typically 20 to 30% too narrow, by our tests."], "caution": "Some of these results are doubtful; see the notes after them.", "structure": {"cell": {"a": 11.647, "b": 3.164, "c": 5.477, "beta": 118.05}, "sites": [["Ga", "2a", 0, 0, 0], ["Ga", "2a", 0.2487, 0, 0.5817], ["Ga", "2a", 0.498, 0, 0.4964], ["Al", "2a", 0.7482, 0, 0.0808], ["N", "2a", 0.1908, 0, 0.1837], ["N", "2a", 0.4379, 0, 0.7712], ["N", "2a", 0.6879, 0, 0.6937], ["N", "2a", 0.9332, 0, 0.2651]], "relaxed_in": "r²SCAN", "starting_structure": "an ordered model of a disordered alloy, made by putting other elements into a structure from the Materials Project or the Crystallography Open Database and relaxing it with the learned potential PET-OMat", "slab": {"atoms": 40, "thickness_A": 24.2, "surface_cell": {"a": 3.16, "b": 6.03, "gamma": 74.8}}}, "values": {"mean_surface_energy_J_per_m2": 2.93, "ionisation_energy_eV": null, "electron_affinity_eV": null, "mean_tensile_surface_stress_averaged_over_directions_N_per_m": -0.2, "outer_atoms_move_out_from_slab_middle_A": [{"Ga": -0.3}, {"Ga": -0.27}]}, "ground_state": {"method": "r²SCAN", "program": "dft", "energy_above_hull_meV_per_atom": 4, "magnetic_order": "none"}, "notes_on_the_results": {"notes": ["Once relaxed, the slab seems to have an electric field inside, which tilts its levels from one face to the other. So its levels are unreliable, and aren't given as values.", "Relaxing forms new Ga–N bonds of 2.09 Å in place of severed ones.", "It moves Ga atoms by up to 1.1 Å, so the values are of a face that has rearranged, and may no longer end as it was cut.", "The slab has no gap, because its faces have states of their own or charge passes between them. Moments or a larger reconstruction could open a gap and lower the energy."]}, "run_times": {"this_property": ["The learned potential PET-OMat, first guess at the structure, which DFT may not use (8 atoms): 7 s on 4 vCPUs (Intel Xeon).", "The learned potential PET-OMat, screening and relaxations of candidate slabs, 4 runs (at most 128 atoms): from 37 s (1 face) to 5.3 min (14 faces) on 16 vCPUs (AMD EPYC), summing to 7.7 min.", "r²SCAN single point, 13 runs: from 9 s (24 atoms, 28 k-points, cell with vacuum) to 2.1 min (40 atoms, 162 k-points, cell with vacuum) on 16 vCPUs (AMD EPYC), summing to 8.8 min.", "r²SCAN single point, 8 runs: from 8 s (8 atoms, 126 k-points) to 52 s (32 atoms, 28 k-points, cell with vacuum) on 4 vCPUs (AMD EPYC), summing to 2.6 min.", "r²SCAN relaxation in a fixed cell, 7 runs (cell with vacuum): from 14 s (24 atoms, 18 k-points, 5 steps) to 91 s (40 atoms, 72 k-points, 5 steps) on 16 vCPUs (AMD EPYC), summing to 3.7 min.", "r²SCAN single point with band energies, 2 runs (48 atoms, cell with vacuum): 39 s (16 k-points, bands at 20 k-points) and 40 s (14 k-points, bands at 23 k-points) on 16 vCPUs (AMD EPYC).", "r²SCAN single point with band energies, 2 runs (8 atoms, bands at 1 k-point): 7 s (80 k-points) and 9 s (135 k-points) on 4 vCPUs (AMD EPYC).", "HSE06 single point (8 atoms, 135 k-points): 12 s on 16 vCPUs (AMD EPYC).", "HSE06 single point, 3 runs (cell with vacuum): from 2.8 min (32 atoms, 4 k-points) to 4.8 min (24 atoms, 28 k-points) on 16 vCPUs (AMD EPYC), summing to 11 min.", "Together these used 9.0 vCPU-hours.", "These runs were for 4 cuts of its faces together."]}}